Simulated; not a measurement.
{"formula": "CaRhGa3", "space_group": "I4mm", "property": "plasma frequency and Fermi velocity", "method": {"name": "r²SCAN", "program": "The DFT code and BoltzTraP2 26.3.1", "known_error": "In our tests on 28 metals, its plasma frequencies missed the measured ones by 13% in the median and were mostly too high, most of all in the magnets Fe and FeSn, at 1.7 and 2.6 times the measured."}, "notes": ["BoltzTraP2 interpolated the bands from 187 irreducible k-points. The sums over the Fermi surface are at 300 K, without spin–orbit coupling. The plasma frequency is Drude's, unscreened. All electrons are taken to have one mean free path λ, which isn't calculated. Correlations that make electrons heavier are left out."], "values": {"plasma_frequency_eV": 5.74, "rms_fermi_velocity_1e5_m_per_s": 6.86, "resistivity_times_mean_free_path_1e-16_ohm_m2": 10.9, "lowest_plasma_frequency_eV": 5.37, "highest_plasma_frequency_eV": 5.92, "resistivity_times_mean_free_path_along_best_axis_1e-16_ohm_m2": 10.3, "resistivity_times_mean_free_path_along_worst_axis_1e-16_ohm_m2": 12.5}, "structure": {"cell": {"a": 4.227, "c": 10.659}, "sites": [["Ca", "2a", 0, 0, 0], ["Rh", "2a", 0, 0, 0.3716], ["Ga", "2a", 0, 0, 0.5985], ["Ga", "4b", 0, 0.5, 0.2523]], "relaxed_in": "r²SCAN", "starting_structure": "a calculated one from the Alexandria database"}, "ground_state": {"method": "r²SCAN", "program": "dft", "energy_above_hull_meV_per_atom": 76, "magnetic_order": "none"}, "notes_on_the_results": {"notes": ["The plasma frequency is 5.92 eV in the ab plane and 5.37 along c, with a root mean square of 5.74. On their own k-mesh, these sums have 0.51 states per eV and atom at the Fermi level.", "The resistivity times λ is 10.3 × 10⁻¹⁶ Ω m² in the ab plane and 12.5 along c, with a harmonic mean of 10.9."]}, "run_times": {"this_property": ["r²SCAN single point with band energies, 3 runs (5 atoms, 512 k-points): from 11 s (bands at 89 k-points) to 50 s (bands at 320 k-points) on 4 vCPUs, summing to 75 s.", "BoltzTraP2, band interpolation and Boltzmann transport, 2 runs (5 atoms): 8 s (4 bands, 89 irreducible k-points) and 9 s (5 bands, 187 irreducible k-points) on 4 vCPUs (AMD EPYC).", "Together these used 6.1 vCPU-minutes."]}}